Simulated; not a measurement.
{"series": "Permittivity and gap: perovskite ATiO₃ with 5 Zr for Ti in 8 formula units, with its cations in a quasi-random order, stress-free", "what_changes": "A", "about": "These values are gathered from the members' own records, and the series may have further members that aren't given here. A pair of members is compared in the methods that have both. The methods disagree on it if two put it in opposite orders, each by more than any stated margin, and it's otherwise too close to tell if one is within that margin. Signs are counted likewise. A percentage is null where the mean size is within the margin. Agreement between methods doesn't show that they're right.", "quantities": [{"quantity": "1000 over the mean static permittivity", "methods_and_checks": [{"for": ["Ba"], "about": "DFT in VASP at 0 K, in small ordered cells, from structures that the learned potential PET-MAD proposed. Each functional has its own relaxations. A ferroelectric cell's permittivity is that of one frozen domain. So a dopant or strain that makes it more polar can lower it here, and yet raise it at room temperature, by bringing the Curie point nearer. No such permittivity has a check against measurements. Of the checks against measurements that bear on such cells, r²SCAN+rVV10 passed 2 and missed 1, as the members' records say. It missed the check of changes with doping and alloying. A doped cell is one arrangement in one shape of cell, either of which can decide the sign of a change."}, {"for": ["Ca"], "about": "DFT in VASP at 0 K, in small ordered cells, from structures that the learned potential PET-MAD proposed. Each functional has its own relaxations. A ferroelectric cell's permittivity is that of one frozen domain. So a dopant or strain that makes it more polar can lower it here, and yet raise it at room temperature, by bringing the Curie point nearer. No such permittivity has a check against measurements. Of the checks against measurements that bear on such cells, r²SCAN+rVV10 passed 2 and missed 1, as the members' records say. It missed the check of changes with doping and alloying. A doped cell is one arrangement in one shape of cell, either of which can decide the sign of a change. Undoped CaTiO₃'s permittivity in r²SCAN+rVV10 is about 290 to 590 along its axes, against a measured 170 at room temperature (quoted by Železný and others)."}, {"for": ["Sr"], "about": "DFT in VASP at 0 K, in small ordered cells, from structures that the learned potential PET-MAD proposed. Each functional has its own relaxations. A ferroelectric cell's permittivity is that of one frozen domain. So a dopant or strain that makes it more polar can lower it here, and yet raise it at room temperature, by bringing the Curie point nearer. No such permittivity has a check against measurements. Of the checks against measurements that bear on such cells, r²SCAN+rVV10 passed 2 and missed 1, as the members' records say. It missed the check of changes with doping and alloying. A doped cell is one arrangement in one shape of cell, either of which can decide the sign of a change. Undoped SrTiO₃ is slightly ferroelectric here in r²SCAN+rVV10 and PBEsol, but not in the LDA, so a change that undoes this can raise its permittivity. The real crystal isn't polar even when cold, because of its ions' quantum motion, which is left out here."}], "members": [{"member": "Ba", "note": "As the cell repeats, its remaining Ti atoms form endless sheets of sites under 4 Å apart. By formal charges, its ions' shifts give a polarisation in µC/cm² of 10.7 in r²SCAN+rVV10, 11.1 in PBEsol and 9.7 in the LDA. Its own record lists a doubt.", "r²SCAN+rVV10": 13.8, "PBEsol": 11.7, "LDA": 14.9}, {"member": "Ca", "note": "As the cell repeats, its remaining Ti atoms form endless sheets of sites under 4 Å apart. By formal charges, its ions' shifts give a polarisation in µC/cm² of 6.2 in r²SCAN+rVV10, 6.2 in PBEsol and 5.2 in the LDA. Its own record lists a doubt.", "r²SCAN+rVV10": 23.0, "PBEsol": 21.0, "LDA": 23.0}, {"member": "Sr", "note": "As the cell repeats, its remaining Ti atoms form endless sheets of sites under 4 Å apart. By formal charges, its ions' shifts give a polarisation in µC/cm² of 8.6 in r²SCAN+rVV10, 8.8 in PBEsol and 7.5 in the LDA. Its own record lists a doubt.", "r²SCAN+rVV10": 18.0, "PBEsol": 16.7, "LDA": 18.8}], "agreement": {"margin": 0.4, "all methods": {"on_each_member's_sign": {"agree": 3, "disagree": 0}, "on_each_pair's_order": {"agree": 3, "disagree": 0}}, "PBEsol against r²SCAN+rVV10": {"on_each_member's_sign": {"agree": 3, "disagree": 0}, "on_each_pair's_order": {"agree": 3, "disagree": 0}, "mean_difference": -1.8, "mean_absolute_difference_as_percent_of_the_mean_size": 9.9, "mean_absolute_difference_in_changes_between_members_as_percent_of_their_mean_size": 8.7}, "LDA against r²SCAN+rVV10": {"on_each_member's_sign": {"agree": 3, "disagree": 0}, "on_each_pair's_order": {"agree": 3, "disagree": 0}, "mean_difference": 0.633, "mean_absolute_difference_as_percent_of_the_mean_size": 3.5, "mean_absolute_difference_in_changes_between_members_as_percent_of_their_mean_size": 12.0}}}, {"quantity": "the permittivity between fields of ±1 MV/cm along the most polarisable axis", "methods_and_checks": ["DFT in VASP at 0 K, in small ordered cells, from structures that the learned potential PET-MAD proposed. Each functional has its own relaxations. For such cells it has no check against measurements. A doped cell is one arrangement in one shape of cell, either of which can decide the sign of a change."], "members": [{"member": "Ba", "note": "As the cell repeats, its remaining Ti atoms form endless sheets of sites under 4 Å apart. Its own record lists a doubt.", "r²SCAN+rVV10": 81.0, "PBEsol": 96.5, "LDA": 77.1}, {"member": "Ca", "note": "As the cell repeats, its remaining Ti atoms form endless sheets of sites under 4 Å apart. Its own record lists a doubt.", "r²SCAN+rVV10": 50.2, "PBEsol": 56.1, "LDA": 53.0}, {"member": "Sr", "note": "As the cell repeats, its remaining Ti atoms form endless sheets of sites under 4 Å apart. Its own record lists a doubt.", "r²SCAN+rVV10": 64.4, "PBEsol": 69.8, "LDA": 59.0}], "agreement": {"margin": 2.3, "all methods": {"on_each_member's_sign": {"agree": 3, "disagree": 0}, "on_each_pair's_order": {"agree": 3, "disagree": 0}}, "PBEsol against r²SCAN+rVV10": {"on_each_member's_sign": {"agree": 3, "disagree": 0}, "on_each_pair's_order": {"agree": 3, "disagree": 0}, "mean_difference": 8.93, "mean_absolute_difference_as_percent_of_the_mean_size": 13.7, "mean_absolute_difference_in_changes_between_members_as_percent_of_their_mean_size": 32.8}, "LDA against r²SCAN+rVV10": {"on_each_member's_sign": {"agree": 3, "disagree": 0}, "on_each_pair's_order": {"agree": 3, "disagree": 0}, "mean_difference": -2.17, "mean_absolute_difference_as_percent_of_the_mean_size": 6.2, "mean_absolute_difference_in_changes_between_members_as_percent_of_their_mean_size": 26.6}}}, {"quantity": "the gap, in eV", "methods_and_checks": ["DFT in VASP at 0 K, in small ordered cells, from structures that the learned potential PET-MAD proposed. Each functional has its own relaxations, but for the hybrids and any G₀W₀, which are on the r²SCAN+rVV10 structures. Of the checks against measurements that bear on such cells, HSE06 passed 1 and missed none, as the members' records say. A doped cell is one arrangement in one shape of cell, either of which can decide the sign of a change."], "members": [{"member": "Ba", "note": "As the cell repeats, its remaining Ti atoms form endless sheets of sites under 4 Å apart. Its own record lists a doubt.", "r²SCAN+rVV10": 3.1, "PBEsol": 2.7, "LDA": 2.64, "HSE06": 4.24, "dielectric-dependent hybrid": 4.45}, {"member": "Ca", "note": "As the cell repeats, its remaining Ti atoms form endless sheets of sites under 4 Å apart. Its own record lists a doubt.", "r²SCAN+rVV10": 3.42, "PBEsol": 3.02, "LDA": 2.92, "HSE06": 4.62, "dielectric-dependent hybrid": 4.88}, {"member": "Sr", "note": "As the cell repeats, its remaining Ti atoms form endless sheets of sites under 4 Å apart. Its own record lists a doubt.", "r²SCAN+rVV10": 3.12, "PBEsol": 2.77, "LDA": 2.69, "HSE06": 4.27, "dielectric-dependent hybrid": 4.53}], "agreement": {"margin": 0.02, "all methods": {"on_each_member's_sign": {"agree": 3, "disagree": 0}, "on_each_pair's_order": {"agree": 2, "disagree": 0, "too_close_to_tell": 1}}, "PBEsol against r²SCAN+rVV10": {"on_each_member's_sign": {"agree": 3, "disagree": 0}, "on_each_pair's_order": {"agree": 2, "disagree": 0, "too_close_to_tell": 1}, "mean_difference": -0.383, "mean_absolute_difference_as_percent_of_the_mean_size": 11.9, "mean_absolute_difference_in_changes_between_members_as_percent_of_their_mean_size": 15.6}, "LDA against r²SCAN+rVV10": {"on_each_member's_sign": {"agree": 3, "disagree": 0}, "on_each_pair's_order": {"agree": 2, "disagree": 0, "too_close_to_tell": 1}, "mean_difference": -0.463, "mean_absolute_difference_as_percent_of_the_mean_size": 14.4, "mean_absolute_difference_in_changes_between_members_as_percent_of_their_mean_size": 21.9}, "HSE06 against r²SCAN+rVV10": {"on_each_member's_sign": {"agree": 3, "disagree": 0}, "on_each_pair's_order": {"agree": 2, "disagree": 0, "too_close_to_tell": 1}, "mean_difference": 1.16, "mean_absolute_difference_as_percent_of_the_mean_size": 36.2, "mean_absolute_difference_in_changes_between_members_as_percent_of_their_mean_size": 18.8}, "dielectric-dependent hybrid against r²SCAN+rVV10": {"on_each_member's_sign": {"agree": 3, "disagree": 0}, "on_each_pair's_order": {"agree": 2, "disagree": 0, "too_close_to_tell": 1}, "mean_difference": 1.41, "mean_absolute_difference_as_percent_of_the_mean_size": 43.8, "mean_absolute_difference_in_changes_between_members_as_percent_of_their_mean_size": 34.4}}}]}